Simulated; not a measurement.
{"formula": "AlNbCl8", "space_group": "Cmcm", "property": "effective masses", "method": {"name": "r²SCAN+rVV10 without spin–orbit coupling or phonons, as the bare bands' conductivity masses, averaged over each edge's carriers at 300 K", "program": "The DFT code and BoltzTraP2 26.3.1"}, "notes": ["A carrier's mass is the harmonic mean over directions.", "The distance to the next band is the least at one k-point, among the states within 0.1 eV of the edge.", "Coordinates of k are in the reciprocal axes of the conventional cell.", "The remaining notes are on the crystal's structure and ground state.", "In a crystal of molecules, the gap in r²SCAN+rVV10 was typically 35 to 45% narrower than by G₀W₀ in our tests."], "values": {"electron_mass_mₑ": 8.4, "electron_masses_by_direction_mₑ": {"along a": 6.3, "along c": 8.2, "along b": 13}, "electron_density_of_states_mass_mₑ": 8.6, "effective_density_of_conduction_states_at_300_K_per_cm3": 6.3e+20, "conduction_bottom_at": "near k = (0, 0, 0.33)", "distance_to_the_next_conduction_band_eV": 0.0, "hole_mass_mₑ": 4.5, "hole_masses_by_direction_mₑ": {"along c": 2.4, "along a": 7.8, "along b": 9.3}, "hole_density_of_states_mass_mₑ": 5.9, "effective_density_of_valence_states_at_300_K_per_cm3": 3.6e+20, "valence_top_at": "near k = (0.3, 1, 0)", "distance_to_the_next_valence_band_eV": 0.03}, "structure": {"cell": {"a": 7.674, "b": 17.069, "c": 8.124}, "sites": [["Al", "4c", 0, 0.1853, 0.25], ["Nb", "4c", 0, 0.3922, 0.25], ["Cl", "8f", 0, 0.119, 0.0326], ["Cl", "8f", 0, 0.3699, 0.5303], ["Cl", "8g", 0.216, 0.2708, 0.25], ["Cl", "8g", 0.2266, 0.4748, 0.25]], "relaxed_in": "r²SCAN+rVV10", "starting_structure": "a calculated one from the Materials Project"}, "ground_state": {"method": "r²SCAN+rVV10", "program": "dft", "energy_above_hull_meV_per_atom": 20, "magnetic_order": "none"}, "notes_on_the_results": {"on_the_method": {"known_error": "We have no test on crystals of molecules or on bands as narrow as its electrons' and holes', whose masses depend strongly on the functional, and whose real carriers often hop as small polarons."}}, "run_times": {"this_property": ["r²SCAN+rVV10 single point with band energies, 5 runs (20 atoms, 3×3×3 k-mesh): from 8 s (bands at 27 k-points) to 35 s (bands at 320 k-points) on 16 vCPUs (AMD EPYC), summing to 1.9 min.", "r²SCAN+rVV10 single point with band energies (20 atoms, 3×3×3 k-mesh, bands at 2 k-points): 14 s on 4 vCPUs (AMD EPYC).", "BoltzTraP2, band interpolation and Boltzmann transport (20 atoms, 13 bands, 379 irreducible k-points): 5 s on 4 vCPUs (AMD EPYC).", "Together these used 31 vCPU-minutes."]}}